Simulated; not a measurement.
{"formula": "Ca5MnSe6", "space_group": "C2/m", "property": "phonon spectrum", "method": {"name": "harmonic phonons by finite displacements in r²SCAN+rVV10", "program": "The DFT code for the forces and phonopy 4.13 for the interpolation, with our own scripts for the force constants and sums", "known_error": "In our tests of r²SCAN on magnetic insulators, mostly with a U, the highest optical frequency at Γ, without any longitudinal shift, was typically 1% from the measured one and at worst 35% (17 crystals), and the entropy, which lacks the spins' part, up to 22% too low (4)."}, "notes": ["The force constants are from frozen waves at 6 distinct wavevectors, on a superlattice that is at least 14 Å across.", "The LO–TO splitting is from Born charges and ε∞ found by perturbation theory with PBEsol+U, on the crystal as relaxed in PBEsol+U, with a U of 3.9 eV on Mn, so the longitudinal modes and the highest frequency are less sure than the rest.", "The optical frequencies at Γ are without the shift of the longitudinal modes.", "The sums over the modes are given whether or not the crystal survives to each temperature, and leave out anharmonicity, thermal expansion and the spins' part.", "An instability between the calculated wavevectors could be missed, as could a weak one to a uniform strain.", "The Debye temperature is that of a Debye spectrum with the same mean frequency, and can lie far from the usual one, which rests on the sound waves.", "The dispersion's lines are in the reciprocal axes of the conventional cell, and run from Γ up to the wave that doubles the primitive cell. A point with * is interpolated, which is least sure for the lowest branches, and can make a real mode imaginary. At ζ = 0 the longitudinal modes have their shift for that direction.", "Wavevectors q are in the reciprocal axes of the conventional cell. After ≡ comes the shortest equivalent one.", "The remaining notes are on the crystal's structure and ground state.", "Without a U, the gap in r²SCAN+rVV10 of a compound with moments on an open d shell can be several times too narrow.", "r²SCAN+rVV10 can choose the wrong magnetic order, or give one to a crystal that really has none."], "structure": {"cell": {"a": 7.141, "b": 12.372, "c": 7.139, "beta": 109.48}, "sites": [["Ca", "2a", 0, 0, 0], ["Ca", "4g", 0, 0.3321, 0], ["Ca", "4h", 0, 0.1663, 0.5], ["Mn", "2d", 0, 0.5, 0.5], ["Se", "4i", 0.2598, 0, 0.742], ["Se", "8j", 0.2421, 0.3389, 0.7432]], "relaxed_in": "r²SCAN+rVV10", "starting_structure": "a calculated one from the Alexandria database"}, "values": {"has_imaginary_modes": false, "highest_frequency_cm-1": 271, "optical_frequencies_at_gamma_cm-1": [93, 94, 96, 97, 97, 112, 113, 118, 119, 120, 121, 122, 129, 140, 146, 146, 152, 155, 166, 167, 169, 180, 187, 188, 200, 201, 208, 215, 216, 217, 217, 222, 257], "highest_longitudinal_frequency_at_gamma_cm-1": 266, "frequencies_at_zone_boundary_cm-1": {"q = (1, 0, 0) ≡ (0, 1, 0)": [68, 68, 77, 78, 81, 87, 96, 100, 100, 110, 117, 120, 120, 121, 123, 125, 127, 128, 141, 152, 155, 165, 168, 168, 182, 187, 191, 201, 207, 208, 216, 218, 222, 247, 254, 256], "q = (0, 0, 1/2)": [69, 71, 73, 74, 94, 103, 103, 107, 111, 112, 113, 113, 118, 118, 118, 121, 131, 135, 140, 150, 150, 155, 178, 179, 188, 190, 195, 200, 203, 203, 210, 219, 219, 223, 258, 271], "q = (1/2, 1/2, 0)": [70, 70, 78, 80, 89, 96, 100, 102, 103, 108, 110, 118, 122, 125, 126, 131, 133, 136, 137, 140, 146, 155, 181, 184, 189, 194, 197, 199, 200, 207, 210, 220, 222, 229, 242, 253], "q = (1/2, 1/2, 1/2)": [72, 75, 79, 81, 85, 85, 89, 92, 101, 102, 103, 110, 112, 123, 126, 127, 140, 142, 147, 148, 159, 162, 166, 178, 186, 188, 190, 199, 210, 212, 212, 217, 221, 231, 245, 258], "q = (1, 0, 1/2) ≡ (0, 1, 1/2)": [78, 79, 80, 82, 85, 90, 91, 97, 105, 105, 105, 111, 114, 119, 126, 130, 133, 142, 142, 157, 160, 160, 178, 178, 190, 194, 195, 199, 200, 203, 215, 223, 223, 226, 235, 236]}, "dispersion_cm-1": {"(ζ, 0, 0)": {"ζ = 0": [0, 0, 0, 94, 94, 97, 97, 102, 112, 114, 118, 120, 121, 122, 125, 129, 140, 146, 146, 152, 161, 166, 167, 169, 181, 188, 195, 200, 201, 214, 216, 217, 217, 222, 256, 264], "ζ = 1/2*": [72, 74, 79, 84, 85, 89, 99, 104, 105, 110, 114, 114, 116, 119, 119, 125, 135, 137, 143, 151, 153, 161, 176, 180, 190, 190, 196, 198, 200, 208, 213, 216, 221, 230, 234, 262], "ζ = 1": [68, 68, 77, 78, 81, 87, 96, 100, 100, 110, 117, 120, 120, 121, 123, 125, 127, 128, 141, 152, 155, 165, 168, 168, 182, 187, 191, 201, 207, 208, 216, 218, 222, 247, 254, 256]}, "(0, ζ, 0)": {"ζ = 0": [0, 0, 0, 93, 94, 96, 97, 103, 112, 113, 119, 120, 121, 122, 124, 129, 140, 146, 148, 152, 155, 166, 169, 172, 180, 187, 188, 200, 208, 215, 216, 217, 217, 222, 257, 263], "ζ = 1/2*": [34, 42, 62, 84, 93, 97, 99, 101, 102, 108, 111, 112, 117, 123, 126, 131, 134, 138, 152, 154, 156, 158, 165, 179, 180, 186, 192, 196, 208, 210, 213, 218, 231, 242, 243, 261], "ζ = 1": [68, 68, 77, 78, 81, 87, 96, 100, 100, 110, 117, 120, 120, 121, 123, 125, 127, 128, 141, 152, 155, 165, 168, 168, 182, 187, 191, 201, 207, 208, 216, 218, 222, 247, 254, 256]}, "(0, 0, ζ)": {"ζ = 0": [0, 0, 0, 94, 96, 97, 97, 99, 112, 113, 118, 120, 120, 121, 129, 130, 140, 146, 146, 152, 157, 166, 167, 169, 180, 188, 200, 201, 202, 210, 216, 217, 217, 222, 254, 266], "ζ = 1/4*": [38, 39, 59, 89, 91, 99, 99, 102, 112, 113, 116, 118, 119, 120, 123, 129, 139, 140, 143, 152, 153, 159, 171, 177, 183, 188, 200, 200, 201, 206, 212, 218, 219, 223, 256, 268], "ζ = 1/2": [69, 71, 73, 74, 94, 103, 103, 107, 111, 112, 113, 113, 118, 118, 118, 121, 131, 135, 140, 150, 150, 155, 178, 179, 188, 190, 195, 200, 203, 203, 210, 219, 219, 223, 258, 271]}}, "density_of_states": {"bin_width_cm-1": 20, "percent_of_modes": [0, 1, 2, 5, 14, 15, 13, 10, 6, 11, 12, 5, 5, 1]}, "mean_frequency_cm-1": 150, "mean_frequency_by_element_cm-1": {"Ca": 182, "Mn": 101, "Se": 130}, "debye_temperature_of_the_mean_frequency_K": 287, "widest_gap_cm-1": 0, "zero_point_energy_meV_per_atom": 27.8, "vibrational_free_energy_meV_per_atom": {"50 K": 27, "100 K": 23, "200 K": 3, "298 K": -29, "600 K": -169, "1000 K": -415}, "vibrational_entropy_J_per_K_mol_atoms": {"50 K": 3.5, "100 K": 12.3, "200 K": 26.2, "298 K": 35.5, "600 K": 52.5, "1000 K": 65.1}, "isochoric_heat_capacity_J_per_K_mol_atoms": {"50 K": 8.0, "100 K": 17.1, "200 K": 22.5, "298 K": 23.8, "600 K": 24.6, "1000 K": 24.8}, "isochoric_specific_heat_at_298_K_J_per_g_K": 0.391, "mean_on_site_force_constant_N_per_m": {"Ca": 84, "Mn": 37, "Se": 88}, "rms_displacement_along_one_axis_at_298_K_Å": {"Ca": 0.096, "Mn": 0.128, "Se": 0.092}, "rms_displacement_along_one_axis_at_0_K_Å": {"Ca": 0.051, "Mn": 0.057, "Se": 0.043}, "rms_displacement_by_axis_at_298_K_Å": {"Ca": {"a": 0.096, "b": 0.095, "c": 0.096}, "Mn": {"a": 0.127, "b": 0.128, "c": 0.128}, "Se": {"a": 0.092, "b": 0.091, "c": 0.092}}}, "ground_state": {"method": "r²SCAN+rVV10", "program": "dft", "energy_above_hull_meV_per_atom": 33, "magnetic_order": "antiferromagnetic"}, "notes_on_the_results": {"notes": ["The zone's boundary is listed only where a wave doubles the cell. The softest mode there has 59% of its kinetic energy on Se, 23% on Mn and 18% on Ca. Mn moves furthest.", "The spectrum has no gap wider than 6 cm⁻¹.", "The forces are those of its calculated antiferromagnetic order at 0 K.", "The remaining notes are on the crystal's structure and ground state.", "The spins lie 7.1 Å or more apart and hardly couple, so they would be paramagnetic at all but the lowest temperatures."]}, "run_times": {"this_property": ["r²SCAN+rVV10 single point, 100 runs (spin-polarised): from 56 s (24 atoms, 64 k-points) to 3.1 min (48 atoms, 32 k-points) on 16 vCPUs (AMD EPYC), summing to 3.1 h.", "PBEsol+U single point (24 atoms, 24 k-points, spin-polarised): 32 s on 4 vCPUs (AMD EPYC).", "PBEsol+U single point (24 atoms, 75 k-points, spin-polarised): 21 s on 16 vCPUs (AMD EPYC).", "PBEsol+U relaxation (24 atoms, 24 k-points, spin-polarised, 4 steps): 19 s on 16 vCPUs (AMD EPYC).", "PBEsol+U single point with band energies, 2 runs (24 atoms, 75 k-points, spin-polarised): 47 s (bands at 47 k-points) and 67 s (bands at 69 k-points) on 16 vCPUs (AMD EPYC).", "PBEsol+U DFPT permittivity and Born charges with their ground state (24 atoms, 30 k-points, further k-points of its own for the field's response, spin-polarised): 1.9 min on 16 vCPUs (AMD EPYC).", "phonopy, phonon spectrum and thermal properties from given force constants (12 atoms): 4 s on 4 vCPUs (AMD EPYC).", "phonopy, phonon density of states from given force constants (12 atoms): 3 s on 4 vCPUs (AMD EPYC).", "phonopy, phonon dispersion from given force constants (12 atoms): 2 s on 4 vCPUs (AMD EPYC).", "Together these used 50 vCPU-hours."]}}